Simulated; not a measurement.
{"series": "elimination from an adsorbed fragment, as the reaction changes (crystal: Si; face: (001)-2×1; cover of the other sites: H; bridging the two atoms of one dimer (Si and Si))", "what_changes": "the reaction", "about": "These values are gathered from the members' own records, and the series may have further members that aren't given here. A pair of members is compared in the methods that have both. The methods disagree on it if two put it in opposite orders, each by more than any stated margin, and it's otherwise too close to tell if one is within that margin. Signs are counted likewise. A percentage is null where the mean size is within the margin. Agreement between methods doesn't show that they're right.", "quantities": [{"quantity": "the barrier from the lowest earlier minimum on the surface to the saddle, in eV", "methods_and_checks": [{"for": ["GeH₂* → Ge* + H₂(g)", "SnH₂* → Sn* + H₂(g)"], "about": "Plane-wave PAW DFT on slabs in the DFT code, with no zero-point terms. A learned potential proposed the structures, r²SCAN+rVV10 converged them, and any other method is a single point on those. This sort of step hasn't been checked against measurements. Where 17 of our saddles' energies from the gas were set against experiments, mostly for small molecules on silicon and metals, r²SCAN+rVV10 was off by 0.38 eV on average (70% of their mean size), and too low in 16. On the same structures the error was 0.30 eV (55%) in rev-vdW-DF2, 0.28 eV (51%) in RPBE. RPBE has no dispersion term, so can put a state that dispersion binds, as it does a large adsorbed molecule, far too high. The methods' agreement is therefore also counted without it."}, {"for": ["SiHCl* → Si* + HCl(g)", "SiH₂* → Si* + H₂(g)"], "about": "Plane-wave PAW DFT on slabs in the DFT code, with no zero-point terms. A learned potential proposed the structures, r²SCAN+rVV10 converged them, and any other method is a single point on those. This sort of step hasn't been checked against measurements. Where 17 of our saddles' energies from the gas were set against experiments, mostly for small molecules on silicon and metals, r²SCAN+rVV10 was off by 0.38 eV on average (70% of their mean size), and too low in 16. On the same structures the error was 0.30 eV (55%) in rev-vdW-DF2, 0.28 eV (51%) in RPBE. RPBE has no dispersion term, so can put a state that dispersion binds, as it does a large adsorbed molecule, far too high. The methods' agreement is therefore also counted without it. A value “on a cluster” is a hybrid's on the slab, corrected to the named method on a cluster that is cut from it, and so isn't independent of that hybrid's."}], "members": [{"member": "GeH₂* → Ge* + H₂(g)", "note": "No path was found."}, {"member": "SiHCl* → Si* + HCl(g)", "r²SCAN+rVV10": 2.63, "CCSD(T) on a cluster": 2.76, "HSE06-D3(BJ)": 2.62, "rev-vdW-DF2": 2.39, "RPBE": 2.39, "ωB97M-V on a cluster": 2.76}, {"member": "SiH₂* → Si* + H₂(g)", "note": "Its own record lists a doubt.", "r²SCAN+rVV10": 1.91, "CCSD(T) on a cluster": 2.08, "HSE06-D3(BJ)": 1.94, "rev-vdW-DF2": 1.8, "RPBE": 1.84, "ωB97M-V on a cluster": 2.03}, {"member": "SnH₂* → Sn* + H₂(g)", "note": "No path was found."}], "agreement": {"margin": 0.03, "all methods but CCSD(T) on a cluster and RPBE and ωB97M-V on a cluster": {"on_each_member's_sign": {"agree": 2, "disagree": 0}, "on_each_pair's_order": {"agree": 1, "disagree": 0}}, "all methods": {"on_each_member's_sign": {"agree": 2, "disagree": 0}, "on_each_pair's_order": {"agree": 1, "disagree": 0}}, "HSE06-D3(BJ) against r²SCAN+rVV10": {"on_each_member's_sign": {"agree": 2, "disagree": 0}, "on_each_pair's_order": {"agree": 1, "disagree": 0}, "mean_difference": 0.01, "mean_absolute_difference_as_percent_of_the_mean_size": 0.9, "mean_absolute_difference_in_changes_between_members_as_percent_of_their_mean_size": 5.6}, "rev-vdW-DF2 against r²SCAN+rVV10": {"on_each_member's_sign": {"agree": 2, "disagree": 0}, "on_each_pair's_order": {"agree": 1, "disagree": 0}, "mean_difference": -0.175, "mean_absolute_difference_as_percent_of_the_mean_size": 7.7, "mean_absolute_difference_in_changes_between_members_as_percent_of_their_mean_size": 18.1}, "CCSD(T) on a cluster against r²SCAN+rVV10": {"on_each_member's_sign": {"agree": 2, "disagree": 0}, "on_each_pair's_order": {"agree": 1, "disagree": 0}, "mean_difference": 0.15, "mean_absolute_difference_as_percent_of_the_mean_size": 6.6, "mean_absolute_difference_in_changes_between_members_as_percent_of_their_mean_size": 5.6}, "RPBE against r²SCAN+rVV10": {"on_each_member's_sign": {"agree": 2, "disagree": 0}, "on_each_pair's_order": {"agree": 1, "disagree": 0}, "mean_difference": -0.155, "mean_absolute_difference_as_percent_of_the_mean_size": 6.8, "mean_absolute_difference_in_changes_between_members_as_percent_of_their_mean_size": 23.6}, "ωB97M-V on a cluster against r²SCAN+rVV10": {"on_each_member's_sign": {"agree": 2, "disagree": 0}, "on_each_pair's_order": {"agree": 1, "disagree": 0}, "mean_difference": 0.125, "mean_absolute_difference_as_percent_of_the_mean_size": 5.5, "mean_absolute_difference_in_changes_between_members_as_percent_of_their_mean_size": 1.4}}}, {"quantity": "the largest rise on the whole way from the reactants to the products, any desorption included, in eV", "methods_and_checks": [{"for": ["GeH₂* → Ge* + H₂(g)", "SnH₂* → Sn* + H₂(g)"], "about": "Plane-wave PAW DFT on slabs in the DFT code, with no zero-point terms. A learned potential proposed the structures, r²SCAN+rVV10 converged them, and any other method is a single point on those. This sort of step hasn't been checked against measurements. Where 17 of our saddles' energies from the gas were set against experiments, mostly for small molecules on silicon and metals, r²SCAN+rVV10 was off by 0.38 eV on average (70% of their mean size), and too low in 16. On the same structures the error was 0.30 eV (55%) in rev-vdW-DF2, 0.28 eV (51%) in RPBE. RPBE has no dispersion term, so can put a state that dispersion binds, as it does a large adsorbed molecule, far too high. The methods' agreement is therefore also counted without it."}, {"for": ["SiHCl* → Si* + HCl(g)", "SiH₂* → Si* + H₂(g)"], "about": "Plane-wave PAW DFT on slabs in the DFT code, with no zero-point terms. A learned potential proposed the structures, r²SCAN+rVV10 converged them, and any other method is a single point on those. This sort of step hasn't been checked against measurements. Where 17 of our saddles' energies from the gas were set against experiments, mostly for small molecules on silicon and metals, r²SCAN+rVV10 was off by 0.38 eV on average (70% of their mean size), and too low in 16. On the same structures the error was 0.30 eV (55%) in rev-vdW-DF2, 0.28 eV (51%) in RPBE. RPBE has no dispersion term, so can put a state that dispersion binds, as it does a large adsorbed molecule, far too high. The methods' agreement is therefore also counted without it. A value “on a cluster” is a hybrid's on the slab, corrected to the named method on a cluster that is cut from it, and so isn't independent of that hybrid's."}], "members": [{"member": "GeH₂* → Ge* + H₂(g)", "note": "No path was found."}, {"member": "SiHCl* → Si* + HCl(g)", "r²SCAN+rVV10": 2.63, "CCSD(T) on a cluster": 2.76, "HSE06-D3(BJ)": 2.62, "rev-vdW-DF2": 2.39, "RPBE": 2.39, "ωB97M-V on a cluster": 2.76}, {"member": "SiH₂* → Si* + H₂(g)", "note": "Its own record lists a doubt.", "r²SCAN+rVV10": 1.91, "CCSD(T) on a cluster": 2.08, "HSE06-D3(BJ)": 1.94, "rev-vdW-DF2": 1.8, "RPBE": 1.84, "ωB97M-V on a cluster": 2.03}, {"member": "SnH₂* → Sn* + H₂(g)", "note": "No path was found."}], "agreement": {"margin": 0.03, "all methods but CCSD(T) on a cluster and RPBE and ωB97M-V on a cluster": {"on_each_member's_sign": {"agree": 2, "disagree": 0}, "on_each_pair's_order": {"agree": 1, "disagree": 0}}, "all methods": {"on_each_member's_sign": {"agree": 2, "disagree": 0}, "on_each_pair's_order": {"agree": 1, "disagree": 0}}, "HSE06-D3(BJ) against r²SCAN+rVV10": {"on_each_member's_sign": {"agree": 2, "disagree": 0}, "on_each_pair's_order": {"agree": 1, "disagree": 0}, "mean_difference": 0.01, "mean_absolute_difference_as_percent_of_the_mean_size": 0.9, "mean_absolute_difference_in_changes_between_members_as_percent_of_their_mean_size": 5.6}, "rev-vdW-DF2 against r²SCAN+rVV10": {"on_each_member's_sign": {"agree": 2, "disagree": 0}, "on_each_pair's_order": {"agree": 1, "disagree": 0}, "mean_difference": -0.175, "mean_absolute_difference_as_percent_of_the_mean_size": 7.7, "mean_absolute_difference_in_changes_between_members_as_percent_of_their_mean_size": 18.1}, "CCSD(T) on a cluster against r²SCAN+rVV10": {"on_each_member's_sign": {"agree": 2, "disagree": 0}, "on_each_pair's_order": {"agree": 1, "disagree": 0}, "mean_difference": 0.15, "mean_absolute_difference_as_percent_of_the_mean_size": 6.6, "mean_absolute_difference_in_changes_between_members_as_percent_of_their_mean_size": 5.6}, "RPBE against r²SCAN+rVV10": {"on_each_member's_sign": {"agree": 2, "disagree": 0}, "on_each_pair's_order": {"agree": 1, "disagree": 0}, "mean_difference": -0.155, "mean_absolute_difference_as_percent_of_the_mean_size": 6.8, "mean_absolute_difference_in_changes_between_members_as_percent_of_their_mean_size": 23.6}, "ωB97M-V on a cluster against r²SCAN+rVV10": {"on_each_member's_sign": {"agree": 2, "disagree": 0}, "on_each_pair's_order": {"agree": 1, "disagree": 0}, "mean_difference": 0.125, "mean_absolute_difference_as_percent_of_the_mean_size": 5.5, "mean_absolute_difference_in_changes_between_members_as_percent_of_their_mean_size": 1.4}}}, {"quantity": "the reaction energy, in eV", "methods_and_checks": [{"for": ["GeH₂* → Ge* + H₂(g)", "SnH₂* → Sn* + H₂(g)"], "about": "Plane-wave PAW DFT on slabs in the DFT code, with no zero-point terms. A learned potential proposed the structures, r²SCAN+rVV10 converged them, and any other method is a single point on those. This sort of step hasn't been checked against measurements. Where 17 of our saddles' energies from the gas were set against experiments, mostly for small molecules on silicon and metals, r²SCAN+rVV10 was off by 0.38 eV on average (70% of their mean size), and too low in 16. On the same structures the error was 0.30 eV (55%) in rev-vdW-DF2, 0.28 eV (51%) in RPBE. RPBE has no dispersion term, so can put a state that dispersion binds, as it does a large adsorbed molecule, far too high. The methods' agreement is therefore also counted without it."}, {"for": ["SiHCl* → Si* + HCl(g)", "SiH₂* → Si* + H₂(g)"], "about": "Plane-wave PAW DFT on slabs in the DFT code, with no zero-point terms. A learned potential proposed the structures, r²SCAN+rVV10 converged them, and any other method is a single point on those. This sort of step hasn't been checked against measurements. Where 17 of our saddles' energies from the gas were set against experiments, mostly for small molecules on silicon and metals, r²SCAN+rVV10 was off by 0.38 eV on average (70% of their mean size), and too low in 16. On the same structures the error was 0.30 eV (55%) in rev-vdW-DF2, 0.28 eV (51%) in RPBE. RPBE has no dispersion term, so can put a state that dispersion binds, as it does a large adsorbed molecule, far too high. The methods' agreement is therefore also counted without it. A value “on a cluster” is a hybrid's on the slab, corrected to the named method on a cluster that is cut from it, and so isn't independent of that hybrid's."}], "members": [{"member": "GeH₂* → Ge* + H₂(g)", "r²SCAN+rVV10": 1.0, "HSE06-D3(BJ)": 1.01, "rev-vdW-DF2": 0.66, "RPBE": 0.59}, {"member": "SiHCl* → Si* + HCl(g)", "r²SCAN+rVV10": 2.57, "HSE06-D3(BJ)": 2.53, "rev-vdW-DF2": 2.25, "RPBE": 2.02, "ωB97M-V on a cluster": 2.44}, {"member": "SiH₂* → Si* + H₂(g)", "note": "Its own record lists a doubt.", "r²SCAN+rVV10": 1.75, "CCSD(T) on a cluster": 1.63, "HSE06-D3(BJ)": 1.76, "rev-vdW-DF2": 1.45, "RPBE": 1.39, "ωB97M-V on a cluster": 1.69}, {"member": "SnH₂* → Sn* + H₂(g)", "r²SCAN+rVV10": 0.34, "HSE06-D3(BJ)": 0.34, "rev-vdW-DF2": 0.09, "RPBE": -0.01}], "agreement": {"margin": 0.03, "all methods but RPBE and ωB97M-V on a cluster and CCSD(T) on a cluster": {"on_each_member's_sign": {"agree": 4, "disagree": 0}, "on_each_pair's_order": {"agree": 6, "disagree": 0}}, "all methods": {"on_each_member's_sign": {"agree": 3, "disagree": 0, "too_close_to_tell": 1}, "on_each_pair's_order": {"agree": 6, "disagree": 0}}, "HSE06-D3(BJ) against r²SCAN+rVV10": {"on_each_member's_sign": {"agree": 4, "disagree": 0}, "on_each_pair's_order": {"agree": 6, "disagree": 0}, "mean_difference": -0.005, "mean_absolute_difference_as_percent_of_the_mean_size": 1.1, "mean_absolute_difference_in_changes_between_members_as_percent_of_their_mean_size": 2.2}, "rev-vdW-DF2 against r²SCAN+rVV10": {"on_each_member's_sign": {"agree": 4, "disagree": 0}, "on_each_pair's_order": {"agree": 6, "disagree": 0}, "mean_difference": -0.302, "mean_absolute_difference_as_percent_of_the_mean_size": 21.4, "mean_absolute_difference_in_changes_between_members_as_percent_of_their_mean_size": 3.9}, "RPBE against r²SCAN+rVV10": {"on_each_member's_sign": {"agree": 3, "disagree": 0, "too_close_to_tell": 1}, "on_each_pair's_order": {"agree": 6, "disagree": 0}, "mean_difference": -0.417, "mean_absolute_difference_as_percent_of_the_mean_size": 29.5, "mean_absolute_difference_in_changes_between_members_as_percent_of_their_mean_size": 8.7}, "ωB97M-V on a cluster against r²SCAN+rVV10": {"on_each_member's_sign": {"agree": 2, "disagree": 0}, "on_each_pair's_order": {"agree": 1, "disagree": 0}, "mean_difference": -0.095, "mean_absolute_difference_as_percent_of_the_mean_size": 4.4, "mean_absolute_difference_in_changes_between_members_as_percent_of_their_mean_size": 8.5}}}]}